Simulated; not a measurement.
{"formula": "MoPd4Au", "space_group": "Pmmm", "property": "optical response and colour of a metal", "method": {"name": "r²SCAN", "program": "dft", "known_error": "In our tests on 21 metals, its reflectance near 633 nm missed the measured one by 4 percentage points in the median, but by 19 to 28 in copper, TiN and AuAl₂, and in an earlier test by 38 in VN."}, "notes": ["The spectrum is that of independent particles, without local fields or spin–orbit coupling. The free electrons' damping isn't calculated, but taken as 0.1 eV. The transitions between bands are smeared by 0.1 eV, and their lifetimes, which would smooth peaks and dips, are left out.", "A reflectance is a flat surface's at normal incidence, and the colour is that of its mirror reflection in daylight. They and ε are means over polarisations. The film is free-standing and has that mean ε, and the sunlight is AM1.5G. The sphere is far smaller than the wavelength, and a value for a range is a mean over photon energy.", "The lowest plasmon is taken as the first energy at which ε₁ rises through zero with an ε₂ under 2, or under 5 if that zero is sharp. The strongest peak of energy loss can lie far higher. Over 8 eV ε₁ often grazes zero, so the plasmon can be many eV wide, and another zero could have counted. Its energy hasn't been tested against measurement."], "values": {"unscreened_plasma_energy_of_free_electrons_eV": 4.98, "least_unscreened_plasma_energy_over_polarisations_eV": 3.92, "polarisation_of_plasmon_and_onset": "along a", "lowest_plasmon_eV": 8.68, "interband_onset_eV": null, "reflectance_percent": {"450 nm": 69, "550 nm": 68, "633 nm": 67, "650 nm": 67}, "permittivity_at_633_nm": {"ε1": -8.8, "ε2": 36}, "interband_ε2": {"0.5 eV": 60, "0.75 eV": 58, "1 eV": 56, "1.25 eV": 52, "1.5 eV": 45, "2 eV": 35, "3 eV": 17, "5 eV": 5.6}, "plasmonic_quality_−ε1/ε2_at_633_nm": 0.25, "colour_CIELAB": {"L*": 86, "a*": 0, "b*": -1, "C*": 1}, "sunlight_absorbed_by_an_opaque_piece_percent": 31, "daylight_through_a_10_nm_film_percent": 11, "width_of_hyperbolic_range_eV": 0.0, "absorption_of_a_small_sphere_in_water_um2_per_um3": {"400 to 700 nm": 9.1, "700 to 1350 nm": 3.0}, "mean_interband_ε2_from_800_to_2500_nm": 54}, "structure": {"cell": {"a": 2.779, "b": 3.982, "c": 8.285}, "sites": [["Mo", "1a", 0, 0, 0], ["Pd", "2q", 0, 0, 0.3213], ["Pd", "2t", 0.5, 0.5, 0.16], ["Au", "1h", 0.5, 0.5, 0.5]], "relaxed_in": "r²SCAN", "starting_structure": "a calculated one from the Alexandria database"}, "ground_state": {"method": "r²SCAN", "program": "dft", "energy_above_hull_meV_per_atom": 0, "magnetic_order": "none"}, "notes_on_the_results": {"notes": ["The free electrons' plasma energy is 4.98 eV (6.2 along a, 4.6 along b and 3.9 along c). The plasmon is given for light polarised along a, where the crystal conducts best. With the transitions between bands, the lowest plasmon lies at 8.68 eV, where that polarisation's ε₁ rises through zero and ε₂, with the free electrons' part, is 2.0.", "For light polarised along a, the ε₂ of the transitions between bands is already over 1 at 0.3 eV, the lowest energy that is looked at, so no onset is given. A clear window, in which it stays under 1 just above the plasmon, is looked for only where the plasmon lies under 5 eV.", "At 633 nm, depending on the polarisation, it reflects 66% along a, 69% along b and 66% along c, a contrast of 3 points.", "The absorption of a small sphere of it in water has no strong, clear peak between 0.5 and 5 eV, but rises to 95 μm² per μm³ by 5 eV. The sphere's plasmon needs ε₁ near −3.5 and a small ε₂.", "From 0.64 eV to 1.62 eV, ε₁ is negative for one polarisation and positive for another. But to count as hyperbolic it has to be larger in size than ε₂ in both, and no such range is 0.05 eV wide. Within that stretch it comes nearest at 1.00 eV, where ε is −23 + 60i along a, 2.6 + 55i along b and 24 + 60i along c."]}, "run_times": {"this_property": ["r²SCAN single point with independent-particle optics (6 atoms, 640 k-points, 54 empty bands, k·p interpolation between the k-points): 27 min on 4 vCPUs (AMD EPYC)."]}}